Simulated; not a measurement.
{"formula": "BaZr(BO3)2", "space_group": "R-3", "property": "point defect", "of": {"defect": "Er on Ba's site"}, "method": {"name": "r²SCAN supercell at one k-point, searched from several starting structures in PBEsol, corrected for its size, and set against HSE06's band edges, with the 4f electrons of Er held in the core, as many as Er³⁺ has", "program": "VASP 6.6.1, with our DFT code for the band edges and the permittivity, and pydefect 0.10.1 for the correction", "known_error": "This sort of defect wasn't checked systematically, but donors' levels deeper than 0.1 eV were 0.4 eV from measured ones on average, and anion vacancies' 0.6 eV; any level at which the 4f shell of Er gains or loses an electron is missing, and so is any charge that needs one; formation energies were 0.5 eV off for Schottky and Frenkel pairs, nearly all in halides, and a like calculation of neutral oxygen vacancies was 0.8 eV off."}, "notes": ["Charges from +1 to −1 were calculated, in a supercell of 60 atoms whose images lie 9.7 Å apart. There, at one mean-value k-point, away from Γ, VASP relaxed twelve defect structures with PBEsol, and then, with r²SCAN, the best at each charge that the defect held. A relaxation stops, often at its first step in the second functional, once it is predicted to gain under 4 meV more in the first or 8 meV in the second, and that gain is counted. One that runs out of steps may have up to 50 meV left. The size correction (after Kumagai and Oba) uses a static permittivity of 13.1 to 14.2 by axis.", "The 4f electrons of Er are held in the core, so any band edge, level or trapping that they would bring is left out.", "The remaining notes are on the crystal's structure and ground state.", "The gap in r²SCAN is typically 20 to 30% too narrow, by our tests."], "caution": "Some of these results are doubtful; see the notes after them.", "values": {"host_band_gap_eV": 6.05, "stable_charges": [1, 0, -1], "transition_levels": [{"charges": "+1/0", "above_valence_band_eV": 4.74, "below_conduction_band_eV": 1.32, "kind": "electron localised at the defect"}, {"charges": "0/-1", "above_valence_band_eV": null, "below_conduction_band_eV": null}], "formation_energy_with_fermi_level_at_valence_band_top_eV": {"+1": -1.83, "0": 2.91, "-1": 8.36}, "formation_energy_with_fermi_level_in_mid_gap_eV": 1.2, "growth_for_these_energies": {"favours_the_defect": "most", "chemical_potentials_from_elements_at_0_K_eV": {"Er": -4.18, "Ba": -3.18}, "in_equilibrium_with": ["solid ZrO₂ from the Materials Project", "solid ZrB₂ from the Materials Project", "solid BaB₄O₇ from the Materials Project", "solid ErBO₃ from the Materials Project"]}, "unpaired_electrons_outside_4f_shells": {"+1": 0, "0": 1, "-1": 0}, "capture_of_a_carrier": {"charge_before": 0, "captures": "hole", "zero_phonon_line_eV": 4.74, "relaxation_energy_eV": 1.2, "mean_phonon_energy_meV": 89, "huang_rhys_factor": 13.5, "classical_barrier_to_nonradiative_capture_eV": 2.59, "emission_peak_if_radiative_eV": 3.53, "emission_width_at_300_K_eV": 0.8}}, "structure": {"cell": {"a": 5.182, "c": 16.957}, "sites": [["Ba", "3a", 0, 0, 0], ["Zr", "3b", 0, 0, 0.5], ["B", "6c", 0, 0, 0.2384], ["O", "18f", 0.0345, 0.4619, 0.9066]], "relaxed_in": "r²SCAN", "starting_structure": "a calculated one from the Alexandria database"}, "ground_state": {"method": "r²SCAN", "program": "our DFT code", "energy_above_hull_meV_per_atom": 0, "magnetic_order": "none"}, "notes_on_the_results": {"notes": ["Aligned by the mean electrostatic potential, HSE06's valence-band top lies 0.81 eV below r²SCAN's, and its conduction-band bottom 0.36 eV above r²SCAN's, whose gap is 4.88 eV with the supercell's settings. Unless it is said below, a deep level stays put while those edges move, so its depth changes by that edge's shift.", "At the level (+1/0) the electron is localised on a single Zr (one with 6 O neighbours). Its energy is taken from the orbital that it fills, in the distorted cell with that orbital empty, since r²SCAN would spread it out, and moves with the conduction-band bottom from r²SCAN to HSE06. The level (0/−1) isn't settled, since if the localised electron comes out too deep, it comes out too near the conduction band. The crossing (+1/−1) doesn't depend on that, and lies 5.10 eV above the valence-band top.", "At a charge of +1, it has 12 O at 2.38 to 3.44 Å and 6 B at 3.29 to 3.32 Å, where Ba had 12 O at 2.80 to 3.29 Å and 6 B at 3.40 Å. At a charge of −1, it has 6 O at 2.24 to 3.45 Å and 4 B at 2.68 to 3.32 Å, where Ba had 12 O at 2.80 to 3.29 Å and 6 B at 3.40 Å (of which 3 B are now 3.84 to 4.19 Å away and 6 O are now 3.44 to 4.07 Å away), and lies 1.1 Å off the site. At a charge of 0 the defect has the localised electron. 84% of its orbital is on one Zr. The Zr's 6 bonds to O, of 2.07 to 2.24 Å, lengthen by between 0.03 and 0.16 Å.", "At a charge of 0 the defect can capture a hole from the valence-band top, which frees 4.74 eV. The atoms then move, by 2.5 amu^½ Å in mass-weighted distance, and give 1.20 eV to phonons, so the emission peaks at 3.53 eV. Of that relaxation, 0.45 eV is the correction for the cell's size, mostly for the ions' polarisation beyond it. The motion and its forces are only those within the cell. By the forces that set off that motion, the phonons' mean energy is 89 meV, and so the Huang–Rhys factor is 14. That makes the band 0.77 eV wide at half its height in the cold, and 0.80 eV at 300 K. The two states' parabolas cross 2.6 eV up, which is the classical barrier to capture without light. Any error in HSE06's gap passes into these energies. Stiff modes rule the phonons' mean energy, so the Huang–Rhys factor is a lower bound. This isn't the light of a transition within Er's own d or f shells, which wasn't calculated. The hole is taken from its band's edge, though by this method it first traps itself in this crystal, by 0.74 eV, which would lower the zero-phonon line by as much. In our tests in GaN, this method's emission peaks were 0.15 to 0.9 eV too low.", "By this method an electron also traps itself in the perfect crystal, by 0.72 eV, so no more than the rest of its depth binds it to the defect.", "These numbers aren't settled, and are only for information. Counted from the valence-band top, the runs put the level (0/−1) at 5.45 eV.", "O₂ is taken as no richer than at 1000 K and 1 bar, and all else is at 0 K. With the Fermi level less than 1.83 eV above the valence-band top its energy is below zero, so it would form until it had pushed the Fermi level back.", "The charge 0 may not be stable, since its electron moves with a band edge that may lie far beyond HSE06's. Only the nearest neighbours are listed, so longer bonds may be left out. HSE06 often makes so wide a gap too narrow, by a few tenths of an eV or, in the widest, by over 2 eV, so levels may lie further from one edge or both than is given, and one just inside the true gap may be missed. The edges' error also passes into the formation energies of charged states, and of those with a shallow or localised carrier.", "Another form of this crystal is 1 meV per atom lower, so this one may be unstable to a distortion that this supercell can't hold."]}, "run_times": {"this_property": ["Our DFT code, r²SCAN single point (10 atoms, 81 k-points): 5 s on 4 vCPUs (Intel Xeon).", "Our DFT code, HSE06 single point with band energies (10 atoms, 50 k-points, bands at 1 k-point): 13 s on 16 vCPUs (Intel Xeon).", "Our DFT code, r²SCAN single point with band energies (10 atoms, 196 k-points, bands at 4 k-points): 8 s on 4 vCPUs (Intel Xeon).", "Our DFT code, r²SCAN DFPT Γ-point phonons, permittivity and Born charges with their ground state (10 atoms, 81 k-points, further k-points of its own for the field's response): 11 s on 16 vCPUs (AMD EPYC).", "pydefect, finite-size charge corrections, 19 runs: 1 to 5 s each on 4 vCPUs (AMD EPYC), summing to 49 s.", "Its runs, timed or not, include those on the perfect crystal, and any on an element, but not those behind its hull of competing phases."]}}